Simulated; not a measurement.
{"formula": "Th2AmO6", "space_group": "P-3m1", "property": "relaxed structure and formation energy", "method": {"name": "r²SCAN", "program": "dft", "known_error": "On compounds of Pa to Cm in our tests, with or without rVV10, it missed over 50 measured formation enthalpies by 0.07 to 0.08 eV per atom and 147 volumes by 2.2% on average."}, "notes": ["DFT took every step of the relaxation. No distortion of lower symmetry was looked for, except any that an order of spins or orbitals brings, so the crystal may be unstable against one.", "The values with spin–orbit coupling rest on a further run, with no atom moved and the spins started along c. All the others leave it out. With Pa to Cm we haven't tested the coupling's effect on the formation energy against measurement, and it can differ much between functionals and between programs.", "The hull is built from a list of measured and predicted phases of these elements, in the same method. Most of those were relaxed by a learned potential and then loosely by DFT, which in a few left the potential's cell as it was.", "In our tests the cohesive energies of Th to Cm missed by up to 1 eV per atom.", "The density takes Am's mass number as 243.", "A label such as O1 counts that element's sites, in the structure's order.", "The formation energy is relative to fcc Th, distorted double hcp Am (antiferromagnetic in r²SCAN, unlike the real metal) and O₂ molecules.", "Nearly all the compounds of Am from which the hull is built are copies of like elements' compounds, so a missing competing phase is likelier than usual.", "A partly filled 5f shell has several states in r²SCAN, and a calculation can end in one that is up to 0.1 eV per atom above the lowest, with another gap and another ranking of the magnetic orders. In our tests against measurement, r²SCAN bound trivalent americium too weakly, by about 0.8 eV for each Am atom, and tetravalent by 0.4. So it can make americium divalent where it really isn't.", "The moments on americium are the spins alone, without the orbital moment, which opposes the spin and is usually as large or larger. The real moments on americium, and their order, may be quite different, or they may vanish.", "Its gap is called direct or indirect in the zone of the magnetic cell, which is twice as large as the crystal's primitive cell and folds its bands. r²SCAN puts the filled 5f levels of americium too high and the empty ones too low, so the real gap may be much wider than r²SCAN's, as it was by 1.5 to 2 eV in our tests of three dioxides.", "r²SCAN can choose the wrong magnetic order, or give one to a crystal that really has none."], "caution": "Some of these results are doubtful; see the notes after them.", "values": {"formation_energy_eV_per_atom": -3.798, "energy_above_hull_meV_per_atom": 28, "cohesive_energy_eV_per_atom": 7.27, "band_gap_eV": 0.39, "gap_is_direct": false, "least_direct_gap_eV": 0.61, "density_g_per_cm3": 10.49, "volume_Å3_per_atom": 14.13, "magnetic_order": "antiferromagnetic", "kind_of_order_is_decided_in_this_method": true, "net_moment_μB_per_formula_unit": 0.0, "formation_energy_with_spin_orbit_eV_per_atom": -3.84, "band_gap_with_spin_orbit_eV": 0.36, "dimensions_of_bonding": 3, "is_polar": false, "nearest_neighbours_Å": {"Am–O": 2.28, "Th–O": 2.37}, "neighbours": {"Th": "8 O (1 at 2.37, 6 at 2.42 and 1 at 2.46 Å) [ThO₈ cube]", "Am": "8 O (2 at 2.28 and 6 at 2.39 Å) [AmO₈ cube]", "O1": "1 Am at 2.28 Å and 3 Th at 2.42 Å", "O2": "1 Th at 2.37 Å and 3 Am at 2.39 Å", "O3": "4 Th (3 at 2.42 and 1 at 2.46 Å)"}, "shortest_distances_of_other_pairs_Å": {"Th–Am": 3.84, "Th–Th": 3.94, "Am–Am": 3.94}, "lowest_mixture_of_other_formulas": [{"formula": "ThO2", "space_group": "Fm-3m", "share_of_atoms": 0.667, "formation_energy_eV_per_atom": -4.194, "structure_is_from": "the Materials Project"}, {"formula": "AmO2", "space_group": "Fm-3m", "share_of_atoms": 0.333, "formation_energy_eV_per_atom": -3.092}], "energy_above_that_mixture_meV_per_atom": 28}, "structure": {"cell": {"a": 3.939, "c": 9.464}, "sites": [["Th", "2d", "1/3", "2/3", 0.3273], ["Am", "1a", 0, 0, 0], ["O", "2c", 0, 0, 0.2408], ["O", "2d", "1/3", "2/3", 0.0767], ["O", "2d", "1/3", "2/3", 0.5867]], "relaxed_in": "r²SCAN", "before_relaxation": {"source": "a guess, made by putting other elements into another crystal's structure, with its cell estimated from like compounds, by learned potentials and a fit to DFT's volumes", "space_group": "P-3m1", "cell": {"a": 3.918, "c": 9.584}, "sites": [["Th", "2d", "1/3", "2/3", 0.3287], ["Am", "1a", 0, 0, 0], ["O", "2c", 0, 0, 0.2429], ["O", "2d", "1/3", "2/3", 0.0775], ["O", "2d", "1/3", "2/3", 0.5861]]}}, "notes_on_the_results": {"notes": ["Through its 8 O, Th shares edges with 9 Th and 3 Am. Through its 8 O, Am shares edges with 6 Th and 6 Am.", "Another structure of this formula, one built by analogy in space group Immm, lies 4 meV per atom above the crystal, which counts as a tie, and has nearly the same volume.", "The relaxed crystal is itself among the listed phases, one built by analogy with a form of CeTh₂O₆.", "Thorium and americium have no stable isotopes, so this crystal is radioactive.", "Against the structure on which the magnetic orders were first compared, the lowest one's relaxation strains the crystal by up to 2.1%.", "Spin–orbit coupling changes the gap by at most a third, and on average narrows the direct gaps by under a third of the least one, so the bands are taken not to be inverted by it."]}, "run_times": {"relaxation_and_ground_state": ["r²SCAN single point, 7 runs (spin-polarised): from 13 s (9 atoms, 72 k-points) to 45 s (18 atoms, 128 k-points, light settings) on 4 vCPUs (Intel Xeon), summing to 2.9 min.", "r²SCAN single point, 8 runs (spin-polarised): from 18 s (9 atoms, 845 k-points) to 87 s (18 atoms, 96 k-points, light settings) on 16 vCPUs, summing to 4.5 min.", "r²SCAN relaxation, 2 runs (spin-polarised, 7 steps): 39 s (9 atoms, 400 k-points) and 56 s (18 atoms, 72 k-points) on 16 vCPUs (Intel Xeon).", "r²SCAN single point with band energies, 3 runs (18 atoms, spin-polarised): from 11 s (48 k-points, bands at 13 k-points) to 57 s (144 k-points, bands at 154 k-points) on 16 vCPUs, summing to 80 s.", "r²SCAN+SOC single point with band energies, 2 runs (18 atoms, 48 k-points): 58 s (bands at 13 k-points) and 23 min (with a search for the band edges over many further k-points) on 16 vCPUs.", "Together these used 8.6 vCPU-hours."]}}